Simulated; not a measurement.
{"formula": "Ag3VSe4", "space_group": "P-43m", "property": "band gap under pressure", "method": {"name": "r²SCAN+rVV10, from cells of slightly less and more volume with the shape and atoms relaxed, at 0 K", "program": "dft", "known_error": "In our tests of r²SCAN on nine mostly stiff crystals without moments, the gap's dE/d ln V was on average 1.0 eV from the measured one and its dE/dP 7 meV per GPa, though a soft crystal's error per GPa can be many times that."}, "notes": ["The remaining notes are on the crystal's structure and ground state.", "r²SCAN+rVV10 puts Cu's and Ag's filled d levels too high, so such a compound's gap is typically 0.6 to 1.1 eV too narrow, and can close."], "caution": "Some of these results are doubtful; see the notes after them.", "structure": {"cell": {"a": 6.086}, "sites": [["Ag", "3c", 0, 0.5, 0.5], ["V", "1b", 0.5, 0.5, 0.5], ["Se", "4e", 0.2734, 0.2734, 0.2734]], "relaxed_in": "r²SCAN+rVV10", "starting_structure": "a calculated one, made by putting other elements into a structure from the Materials Project or the Crystallography Open Database and relaxing it with the learned potential PET-OMat"}, "values": {"gap_slope_with_pressure_meV_per_GPa": 40.3, "gap_slope_with_log_volume_eV": -0.96, "least_direct_gap_slope_with_log_volume_eV": -1.61, "hydrostatic_bulk_modulus_GPa": 23.9}, "ground_state": {"method": "r²SCAN+rVV10", "program": "dft", "energy_above_hull_meV_per_atom": 66, "band_gap_eV": 0.78, "magnetic_order": "none"}, "notes_on_the_results": {"notes": ["With 2% less and more volume (steps of 0.02 in ln V), and the shape and atoms relaxed, the pressure changes by +0.50 and −0.46 GPa, which is a bulk modulus of 23.9 GPa.", "The r²SCAN+rVV10 gap changes by +18 meV when squeezed and by −21 meV when stretched, so dE/d ln V is −0.96 eV and dE/dP is 40.3 meV per GPa.", "The least direct gap changes by +33 meV when squeezed and by −31 meV when stretched, so its dE/d ln V is −1.61 eV and its dE/dP is 67.4 meV per GPa.", "A slope of under 1 eV in the volume is within the method's error, so even its sign is unsure.", "The remaining notes are on the crystal's structure and ground state.", "The crystal's relaxation began in space group Cmm2 with 8 atoms in the primitive cell, and ended within 0.03 Å of the higher symmetry of space group P-43m."]}, "run_times": {"this_property": ["r²SCAN+rVV10 relaxation in a fixed cell, 6 runs (8 atoms, 180 k-points): from 11 s (1 step) to 26 s (2 steps) on 16 vCPUs (AMD EPYC), summing to 1.8 min.", "r²SCAN+rVV10 single point with band energies, 3 runs (8 atoms, 96 k-points, bands at 35 k-points): 31 to 38 s each on 4 vCPUs (AMD EPYC), summing to 1.7 min.", "Together these used 35 vCPU-minutes."]}}